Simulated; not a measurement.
{"formula": "FeCoRuAl", "space_group": "F-43m", "property": "relaxed structure and formation energy", "method": {"name": "r²SCAN", "program": "dft", "known_error": "On magnetic metals in our tests, it missed measured formation enthalpies by 0.08 eV per atom and volumes by 2% on average. Its competing phases and elements may have used any of our builds. Put on one zero, their energies agreed within 0.13 meV per atom in nine of ten, but about one magnetic run in fifty ended in another state."}, "notes": ["A learned potential took the relaxation's first steps, and DFT finished it. No distortion of lower symmetry was looked for, except any that an order of spins or orbitals brings, so the crystal may be unstable against one.", "The hull is built from a list of measured and predicted phases of these elements, in the same method. Most of those were relaxed by a learned potential and then loosely by DFT, which in a few left the potential's cell as it was.", "In our tests the cohesive energies of 22 transition metals missed by 0.4 eV per atom on average, and a compound carries its elements' errors in proportion.", "The states at the Fermi level are averaged over about 0.1 eV.", "Our list of phases has no other structure of this formula, so none was compared.", "r²SCAN puts the magnetic metals Cr, Fe and Co too low in energy beside many of their compounds, so one that has been made can seem unstable, most of all where that element is among its competing phases. In our tests, the formation energies of CoSb, Co₂P, Zr₂Co, HfCo₂, FeGe, FeSi and Cr₃Si lay about 0.1 to 0.2 eV per atom above measured ones, but those of Pt's alloys with Cr or Fe (CrPt₃, FePt, FePt₃ and Fe₃Pt) lay about as far below.", "r²SCAN can give a metal moments that are too large, or that the real one lacks, and can choose the wrong order."], "structure": {"cell": {"a": 5.831}, "sites": [["Fe", "4a", 0, 0, 0], ["Co", "4c", 0.25, 0.25, 0.25], ["Ru", "4d", 0.75, 0.75, 0.75], ["Al", "4b", 0.5, 0.5, 0.5]], "relaxed_in": "r²SCAN", "before_relaxation": {"source": "a calculated one from the Open Quantum Materials Database", "space_group": "F-43m", "cell": {"a": 5.838}, "sites": [["Fe", "4a", 0, 0, 0], ["Co", "4c", 0.25, 0.25, 0.25], ["Ru", "4d", 0.75, 0.75, 0.75], ["Al", "4b", 0.5, 0.5, 0.5]]}}, "values": {"formation_energy_eV_per_atom": -0.363, "energy_above_hull_meV_per_atom": 103, "cohesive_energy_eV_per_atom": 5.18, "band_gap_eV": 0.0, "states_at_fermi_level_per_eV_per_atom": 0.58, "unenhanced_sommerfeld_coefficient_mJ_per_K2_per_mol_of_atoms": 1.36, "density_g_per_cm3": 8.13, "volume_Å3_per_atom": 12.39, "magnetic_order": "ferromagnetic", "kind_of_order_is_decided_in_this_method": true, "net_moment_μB_per_formula_unit": 4.72, "dimensions_of_bonding": 3, "is_polar": false, "nearest_neighbours_Å": {"Co–Al": 2.53, "Fe–Co": 2.53, "Fe–Ru": 2.53}, "neighbours": {"Fe": "4 Co at 2.53 Å, 4 Ru at 2.53 Å and 6 Al at 2.92 Å", "Co": "4 Al at 2.53 Å, 4 Fe at 2.53 Å and 6 Ru at 2.92 Å", "Ru": "4 Fe at 2.53 Å, 4 Al at 2.53 Å and 6 Co at 2.92 Å", "Al": "4 Co at 2.53 Å, 4 Ru at 2.53 Å and 6 Fe at 2.92 Å"}, "lowest_mixture_of_other_formulas": [{"formula": "RuAl", "space_group": "Pm-3m", "share_of_atoms": 0.5, "formation_energy_eV_per_atom": -0.712, "structure_is_from": "the Materials Project"}, {"formula": "FeCo", "space_group": "Pm-3m", "share_of_atoms": 0.5, "formation_energy_eV_per_atom": -0.219, "structure_is_from": "the Materials Project"}], "energy_above_that_mixture_meV_per_atom": 103}, "notes_on_the_results": {"notes": ["The formation energy is relative to ferromagnetic bcc Fe, ferromagnetic fcc Co (lower in r²SCAN than its usual form), hcp Ru and fcc Al."]}, "run_times": {"relaxation_and_ground_state": ["The learned potential PET-OMat, first guess at the structure, which DFT may not use (4 atoms): 8 s on 4 vCPUs (AMD EPYC).", "r²SCAN single point, 9 runs: from 5 s (4 atoms, 1,024 k-points, light settings) to 45 s (8 atoms, 512 k-points, spin-polarised, light settings) on 4 vCPUs (Intel Xeon), summing to 2.6 min.", "r²SCAN single point, 4 runs (16 atoms, 256 k-points, spin-polarised, light settings): 8 to 24 s each on 16 vCPUs, summing to 55 s.", "r²SCAN relaxation (4 atoms, 9×9×9 k-mesh, spin-polarised, 5 steps): 14 s on 4 vCPUs (Intel Xeon).", "r²SCAN relaxation, 5 runs (spin-polarised): from 8 s (4 atoms, 16×16×16 k-mesh, 4 steps) to 22 s (16 atoms, 210 k-points, 5 steps) on 16 vCPUs, summing to 65 s.", "r²SCAN single point with band energies (4 atoms, 16×16×16 k-mesh, bands at 145 k-points, spin-polarised): 20 s on 4 vCPUs (Intel Xeon).", "Together these used 45 vCPU-minutes."]}}